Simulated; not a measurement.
{"formula": "Sc2Fe3Si5", "space_group": "P4/mnc", "property": "surface energy and work function", "of": {"face": "(1 0 1)", "termination": "ScSi, with Si at 0.51 Å beneath it as cut"}, "method": {"name": "r²SCAN on a slab", "program": "dft", "known_error": "In our r²SCAN tests on four faces of Fe and Ni, work functions were 0.25 to 1.0 eV too low, and Fe's mean surface energy matched measurement; other magnets' are untested."}, "notes": ["The slab was started in the crystal's magnetic order, and no other was tried at the face.", "The surface stress is rough: in our test on one face of a metal, it went from 0.8 to 1.9 N/m with the mesh and the thickness.", "The moments are sizes, for each element's outermost atoms, however deep those lie. Each is within a sphere whose radius is about 0.4 of its atom's shortest bond, so a change in that bond at the face changes the value by that alone.", "The cut breaks 20.9 Sc–Si (2.78 to 2.94 Å), 10.5 Sc–Fe (2.96 to 3.04 Å), 8.7 Si–Si (2.44 to 2.62 Å), 7.0 Fe–Si (2.27 to 2.30 Å), 3.5 Sc–Sc (3.52 Å) and 1.7 Fe–Fe (2.62 Å) bonds per nm², for the two new faces together.", "The slab is bare and stoichiometric. A learned potential (PET-OMat) chose its cut and starting positions, from which r²SCAN relaxed it. A reconstruction may have been missed, and no other thickness was tried."], "caution": "The crystal's structure or ground state is in some doubt; see the notes after the results.", "values": {"surface_energy_J_per_m2": 1.55, "work_function_eV": 4.03, "tensile_surface_stress_averaged_over_directions_N_per_m": 0.7, "outer_atoms_move_out_from_slab_middle_A": {"Si": -0.02, "Sc": -0.21}, "moment_within_spheres_of_topmost_atoms_μB": {"Fe": 1.74}, "their_moment_within_spheres_in_the_crystal_μB": {"Fe": 0.1}}, "structure": {"cell": {"a": 10.092, "c": 5.244}, "sites": [["Sc", "8h", 0.069, 0.2367, 0], ["Fe", "4d", 0, 0.5, 0.25], ["Fe", "8h", 0.3564, 0.623, 0], ["Si", "4e", 0, 0, 0.2492], ["Si", "8g", 0.1775, 0.6775, 0.25], ["Si", "8h", 0.1812, 0.4732, 0]], "relaxed_in": "r²SCAN", "starting_structure": "a calculated one from the Materials Project", "slab": {"atoms": 120, "thickness_A": 14.0, "surface_cell": {"a": 10.09, "b": 11.37, "gamma": 90.0}}}, "ground_state": {"method": "r²SCAN", "program": "dft", "energy_above_hull_meV_per_atom": 0, "magnetic_order": "antiferromagnetic", "kind_of_order_is_decided_in_this_method": false}, "notes_on_the_results": {"notes": ["The remaining notes are on the crystal's structure and ground state.", "The magnetic order is undecided, since the lowest states are too close to rank with confidence. DFT often gives a metal weak moments that the real one lacks, so this one's may not be real."]}, "run_times": {"this_property": ["The learned potential PET-OMat, first guess at the structure, which DFT may not use (40 atoms): 10 s on 4 vCPUs (AMD EPYC).", "The learned potential PET-OMat, screening and relaxations of candidate slabs, 4 runs: from 49 s (at most 96 atoms, 1 face) to 2.2 min (at most 155 atoms, 5 faces) on 16 vCPUs (Intel Xeon), summing to 5.0 min.", "r²SCAN relaxation in a fixed cell, 5 runs (spin-polarised, cell with vacuum): from 8.3 min (80 atoms, 21 k-points, 7 steps) to 24 min (80 atoms, 28 k-points, 8 steps) on 16 vCPUs (Intel Xeon), summing to 85 min.", "r²SCAN single point, 8 runs (spin-polarised): from 2.6 min (40 atoms, 420 k-points) to 34 min (80 atoms, 66 k-points, cell with vacuum) on 16 vCPUs, summing to 72 min.", "Together these used 43 vCPU-hours.", "These runs were for 5 cuts of its faces together."]}}